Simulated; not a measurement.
{"formula": "AgAlI4", "space_group": "I-4", "property": "relaxed structure and formation energy", "method": {"name": "r²SCAN+rVV10", "program": "our DFT code"}, "notes": ["A learned potential took the relaxation's first steps, and DFT finished it. No distortion of lower symmetry was looked for, except any that an order of spins or orbitals brings, so the crystal may be unstable against one.", "The values with spin–orbit coupling rest on a further run, with no atom moved. All the others leave it out. In our tests on six compounds, our DFT code and VASP differed by 0.01 eV per atom on average in the coupling's effect on the formation energy.", "The hull is built from a list of measured and predicted phases of these elements, in the same method. Most of those were relaxed by a learned potential and then loosely by DFT, which in a few left the potential's cell as it was.", "In our tests the cohesive energies of 22 transition metals missed by 0.4 eV per atom on average, and a compound carries its elements' errors in proportion.", "The formation energy is relative to fcc Ag, fcc Al and solid I₂.", "r²SCAN+rVV10 puts Cu's and Ag's filled d levels too high, so such a compound's gap is typically 1 to 2 eV too narrow, and can close.", "With spin–orbit coupling a gap in r²SCAN+rVV10 is usually too narrow, so it needn't be nearer the real one than the gap without."], "values": {"formation_energy_eV_per_atom": -0.613, "energy_above_hull_meV_per_atom": 0, "cohesive_energy_eV_per_atom": 2.73, "band_gap_eV": 3.52, "gap_is_direct": false, "least_direct_gap_eV": 3.53, "density_g_per_cm3": 4.63, "volume_Å3_per_atom": 38.41, "magnetic_order": "none", "formation_energy_with_spin_orbit_eV_per_atom": -0.596, "band_gap_with_spin_orbit_eV": 3.26, "least_direct_gap_with_spin_orbit_eV": 3.26, "dimensions_of_bonding": 3, "is_polar": false, "nearest_neighbours_Å": {"Al–I": 2.55, "Ag–I": 2.83}, "neighbours": {"Ag": "4 I at 2.83 Å [AgI₄ tetrahedron, angles 106 to 116°]", "Al": "4 I at 2.55 Å [AlI₄ tetrahedron]", "I": "1 Al at 2.55 Å and 1 Ag at 2.83 Å (Al–I–Ag 106°)"}, "lowest_mixture_of_other_formulas": [{"formula": "AlI3", "space_group": "P2_1/c", "share_of_atoms": 0.667, "formation_energy_eV_per_atom": -0.735, "structure_is_from": "the Materials Project"}, {"formula": "AgI", "space_group": "P6_3mc", "share_of_atoms": 0.333, "formation_energy_eV_per_atom": -0.269, "structure_is_from": "the Materials Project"}], "energy_above_that_mixture_meV_per_atom": -33}, "structure": {"cell": {"a": 6.29, "c": 11.651}, "sites": [["Ag", "2a", 0, 0, 0], ["Al", "2c", 0, 0.5, 0.25], ["I", "8g", 0.2199, 0.2424, 0.3711]], "relaxed_in": "r²SCAN+rVV10", "before_relaxation": {"source": "a calculated one, made by putting other elements into a structure from the Materials Project or the Crystallography Open Database and relaxing it with the learned potential PET-OMat", "space_group": "I-4", "cell": {"a": 6.697, "c": 11.903}, "sites": [["Ag", "2a", 0, 0, 0], ["Al", "2c", 0, 0.5, 0.25], ["I", "8g", 0.2197, 0.2693, 0.3712]]}}, "notes_on_the_results": {"notes": ["Through its 4 I, Ag shares corners with 4 Al. Through its 4 I, Al shares corners with 4 Ag.", "Another structure of this formula, one from our own calculations in space group I-42m, is level with the crystal, and its volume is about 2% smaller.", "The relaxed crystal is itself among the listed phases, one from our own calculations.", "No moments survive from a start with parallel spins.", "The band gap is indirect, from the zone-boundary point k = (0.5, 0.5, 0) to Γ. The least direct gap lies at Γ. Here k is in the reciprocal axes of the conventional cell."], "on_the_method": {"known_error": "On compounds with a large volume per atom in our tests, it missed measured formation enthalpies by 0.06 eV per atom and volumes by 1.7% on average. Its competing phases and elements may have used any of our builds. Put on one zero, their energies agreed within 0.13 meV per atom in nine of ten, but about one magnetic run in fifty ended in another state."}}, "run_times": {"relaxation_and_ground_state": ["Our DFT code, r²SCAN+rVV10 single point, 2 runs (6 atoms): 8 s (32 k-points) and 18 s (36 k-points, spin-polarised) on 4 vCPUs (Intel Xeon).", "Our DFT code, r²SCAN+rVV10 relaxation (6 atoms, 36 k-points, 6 steps): 27 s on 4 vCPUs (Intel Xeon).", "Our DFT code, r²SCAN+rVV10 relaxation (6 atoms, 200 k-points, 2 steps): 8 s on 16 vCPUs (AMD EPYC).", "Our DFT code, r²SCAN+rVV10 single point with band energies, 2 runs (6 atoms, 36 k-points): 12 s (bands at 18 k-points) and 21 s (bands at 62 k-points) on 4 vCPUs (Intel Xeon).", "Our DFT code, r²SCAN+rVV10+SOC single point with band energies (6 atoms, 32 k-points, bands at 7 k-points): 22 s on 4 vCPUs (Intel Xeon).", "Our DFT code, r²SCAN+rVV10+SOC single point with band energies (6 atoms, 32 k-points, with a search for the band edges over many further k-points): 5 s on 16 vCPUs (AMD EPYC).", "Together these used 11 vCPU-minutes."]}}